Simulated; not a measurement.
{"formula": "Cs3Ce2PaSe6", "space_group": "C2/m", "property": "Bader charges", "method": {"name": "r²SCAN+rVV10, with Bader's analysis of the density", "program": "our DFT code", "known_error": "In our tests on over 100 crystals, our DFT code's and VASP's mean charges of an element differed by 0.01 e in the median, and by about 0.3 e at most, in perchlorates, where our DFT code's match a calculation with all the electrons."}, "notes": ["A Bader charge is not an oxidation state: in a salt it's usually smaller, and in an alloy it also counts how the atoms share the space.", "Our own script averages the atoms' charges, and gives any maximum of the density on a bond between two like atoms of a non-metal or metalloid to those atoms.", "Electrons between the atoms, as in an electride, count as an atom's unless the density has a maximum there.", "The values leave out spin–orbit coupling.", "The remaining notes are on the crystal's structure and ground state.", "Few compounds of Pa have been made, so a missing competing phase is likelier than usual.", "r²SCAN leaves the 4f electron of trivalent Ce at the Fermi level, which can make an insulator a metal. A partly filled 4f shell has several states in r²SCAN, and a calculation can end in one that is up to 0.1 eV per atom above the lowest.", "A partly filled 5f shell has several states in r²SCAN, and a calculation can end in one that is up to 0.1 eV per atom above the lowest, with another gap and another ranking of the magnetic orders.", "r²SCAN puts the filled 5f levels of protactinium too high and the empty ones too low, which can close a gap.", "r²SCAN+rVV10 can give a metal moments that are too large, or that the real one lacks, and can choose the wrong order."], "caution": "The crystal's structure or ground state is in some doubt; see the notes after the results.", "structure": {"cell": {"a": 7.548, "b": 13.09, "c": 8.707, "beta": 106.8}, "sites": [["Cs", "2a", 0, 0, 0], ["Cs", "4g", 0, 0.3299, 0], ["Ce", "4h", 0, 0.1652, 0.5], ["Pa", "2d", 0, 0.5, 0.5], ["Se", "4i", 0.2421, 0, 0.6942], ["Se", "8j", 0.225, 0.3376, 0.6911]], "relaxed_in": "r²SCAN+rVV10", "starting_structure": "a calculated one from the Alexandria database"}, "values": {"mean_charges_e": {"Cs": 0.76, "Ce": 1.76, "Pa": 2.03, "Se": -1.3}, "mean_basin_volumes_Å3": {"Cs": 38.3, "Ce": 22.3, "Pa": 22.6, "Se": 38.3}}, "ground_state": {"method": "r²SCAN+rVV10", "program": "our DFT code", "energy_above_hull_meV_per_atom": 9, "magnetic_order": "antiferromagnetic"}, "notes_on_the_results": {"notes": ["The remaining notes are on the crystal's structure and ground state.", "The ground state's moments on protactinium are the spins alone, without the orbital moments that spin–orbit coupling brings. The real moments on protactinium, and their order, may be quite different, or they may vanish."]}, "run_times": {"this_property": ["Our DFT code, r²SCAN+rVV10 single point with Bader charges (24 atoms, 147 k-points, spin-polarised): 9.8 min on 16 vCPUs (Intel Xeon)."]}}